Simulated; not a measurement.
{"film": "amorphous In–Ga–Zn oxide (In:Ga:Zn = 5:1:3)", "defect": "one added H", "method": "Plane-wave PAW DFT in VASP 6.6.1, with the potentials In_d, Ga_d_GW, Zn, O and H, at 450 eV, in a periodic amorphous cell of about 72 metal atoms, made self-consistent at the one k-point (¼, ¼, ¼). Each run begins with a rough one in PBEsol, which in a charged cell gives a BRMIX warning, as it starts from neutral atoms. Every run is a single point at a structure that r²SCAN relaxed in our DFT code, in a cell that a learned potential had quenched. A defect's structure is a minimum from a search about one site. It needn't be the lowest there, nor its charge the stable one. The cell has one defect for about 100 O, and a uniform background cancels any charge. Its O are matched to the perfect film's by the least movement, which also names any vacant site, and a distance from the defect is from the nearest of that site and its H. r²SCAN and LAK are meta-GGAs, and HSE06 is a screened hybrid. A shift is a core electron's binding energy, as XPS sees it, less its element's mean in the perfect cell. An initial-state shift has no hole, and is that of the depth of r²SCAN's 1s level, for the metals too. A shift with the hole comes from the cost in total energy of taking an electron from one atom's O 1s, In 3d, Ga 2p or Zn 2p shell and out of the cell, while the valence electrons relax, without spin, and the atoms and the other core electrons are held. That cost less the 1s level's depth is set against its mean over eight O, or two atoms of that metal, drawn at random from the perfect cell, and the difference is added to the initial-state shift. A defect's cell is aligned with the perfect one on the levels of the half of the atoms that lie furthest from the defect. The atoms described are any hydroxyl's O, the nearest metal to any H on metal and, where electrons are trapped, the nearby metal or pair of metals whose spheres gain most s electrons in r²SCAN. Beside an H, those must also match the metals that hold the electrons in our DFT code. If that leaves no O or no metal, the most changed one is added, which is that within 4 Å whose 1s level the defect moves most, up or down. In, Ga and Zn count as bonded to O within 2.65, 2.35 and 2.5 Å, and to H within 2.45, 2.2 and 2.25, and H to O within 1.3.", "film's_making": "The film is modelled by 6 cubic, periodic and stoichiometric cells of 168 atoms, with no surface and no hydrogen of their own. A learned potential cooled each from a melt, at 10 K/ps from 1,900 to 700 K, at no pressure. 2 more of this film's cells were dropped for beginning to crystallise. r²SCAN relaxed the cells to zero pressure, though a cube keeps a shear stress of about 1 GPa, and aged them: it put a vacancy (neutral, and +2) or a proton at each O, or a hydride beside each metal atom, relaxed, undid that and relaxed again, and kept any form that was over 0.04 eV lower with no O–O or metal–metal bond. A wider search can still find lower ones. A sputtered or ALD film isn't made so, and its structure may differ.", "known_errors": "An initial-state shift can have the wrong sign beside a defect: in our first 450 or so defects, r²SCAN's hole added 0.4 to 1.0 eV at a hydroxyl, and took 0.3 to 1.0 eV from a metal with trapped electrons, 0.2 ± 0.1 from a hydride's metal and 0.1 ± 0.2 from an O beside a vacancy. Beside a charged defect that was alone, with no free carriers, the shifts would be roughly 0.2 eV higher for each positive charge and lower for each negative one, which can be 100% of them, and that isn't added. The few drawn atoms leave the zero of the shifts with a hole unsure by about 0.04 eV, or 8% of a shift of 0.5 eV. In five defects' cells, a cutoff of 600 eV or four k-points moved r²SCAN's shifts by at most 0.01 eV, or 2% of their mean size. Between gases, such shifts were within about 5% of those of PySCF with all electrons, though each metal had only two or three gases. No larger cell was tried, and no second code has repeated a film.", "lab_check": "Against hydroxyls' measured O 1s shifts in eight crystalline hydroxides and oxyhydroxides, r²SCAN's were 14% (0.16 eV) off on average, mostly too small, which passes our bar of 25%. LAK's and HSE06's were 12% off. In amorphous InGaZnO₄, ZnGa₂O₄ and ZnAl₂O₄, seven separations of O 1s from a metal's line, less the same in that metal's own oxide, were 92% (0.23 eV) off in r²SCAN, which misses that bar, though the sources themselves scatter by 0.1 to 0.3 eV. The shifts of metal–metal bonds in GaSe and InSe had the right sign and were 33% too small, but are too few for a test. No shift at a vacancy or a hydride was checked.", "series": "XPS shifts: added H atoms in amorphous In–Ga–Zn oxide (In:Ga:Zn = 5:1:3)", "cell": {"name": "cell 2, site 135", "atoms_with_no_defect": "In40 Ga8 Zn24 O96", "side_Å": 12.97, "film's_density_g/cm³": 6.31}, "charge": "+1", "hydrogen_is": "a hydroxyl", "atoms_within_4_Å_of_the_defect_or_described_below,_by_their_numbers_in_this_cell,_xyz_in_Å": "H 168: 0.00 0.00 0.00; O 79: -0.35 -0.77 0.54; O 157: 0.35 1.34 -0.94; Zn 50: -1.38 0.60 1.65; Ga 40: 1.12 -1.99 0.78; In 27: 1.23 -0.24 -2.19; O 134: -2.42 0.70 -0.18; O 107: 2.07 -1.52 -0.71; O 135: -1.08 -0.52 -2.41; In 1: -2.24 -1.43 -0.89; In 15: -1.52 1.49 -1.92; In 10: 1.12 2.60 0.61; O 142: -0.17 2.04 2.21; O 124: 2.71 1.33 0.91; O 99: 2.13 -1.50 2.20; O 122: 0.15 -3.53 0.97; O 136: -1.28 -3.12 -1.86; O 144: -2.53 -0.23 2.97; O 85: -3.06 -2.31 0.78; O 110: 3.20 0.62 -2.21", "atoms": [{"line": "O 1s of atom 79", "is": "a hydroxyl's O", "neighbours_(and_how_many_O_each_metal_has)": "Ga at 1.92 Å (4 O), Zn at 2.04 Å (4 O), In at 2.47 Å (6 O); H at 1.002 Å", "from_the_defect_Å": 1.0, "in_the_perfect_film": "Ga at 1.83 Å (4 O), Zn at 1.92 Å (4 O), In at 2.12 Å (5 O)", "moved_from_there_Å": 0.12, "initial-state_shift_in_r²SCAN_eV": 0.71, "of_which_the_change_from_the_perfect_film_eV": 1.35, "shift_with_the_hole_eV": {"r²SCAN": 1.44, "LAK": 1.58, "HSE06": 1.45}}, {"line": "Ga 2p of atom 40", "is": "the most changed metal within 4 Å", "neighbours": "O at 1.81, 1.83, 1.83 and 1.92 Å; nearest metal Zn at 3.24 Å", "from_the_defect_Å": 2.41, "in_the_perfect_film": "O at 1.83, 1.83, 1.84 and 1.86 Å; nearest metal Zn at 3.20 Å", "moved_from_there_Å": 0.03, "initial-state_shift_in_r²SCAN_eV": -0.13, "of_which_the_change_from_the_perfect_film_eV": 0.41, "shift_with_the_hole_eV": {"r²SCAN": -0.08, "LAK": -0.07, "HSE06": -0.07}}], "other_atoms_within_4_Å": {"columns": "the atom (and its neighbours), its distance from the defect in Å, its initial-state shift in r²SCAN, and the change in that from the perfect film, in eV", "rows": ["O 157 (In3, was In3Zn) 1.67 -0.16 -0.01", "Zn 50 (4 O) 2.24 0.23 0.34", "In 27 (6 O) 2.52 0.23 0.00", "O 134 (In3Zn) 2.53 0.27 0.17", "O 107 (InGaZn) 2.67 0.02 0.14", "O 135 (In4) 2.70 0.18 -0.06", "In 1 (6 O, was 5 O) 2.80 0.23 0.30", "In 15 (5 O) 2.87 0.02 0.05", "In 10 (5 O) 2.90 0.11 0.00", "O 142 (In2Zn2) 3.01 0.43 0.03", "O 124 (In3) 3.15 -0.38 -0.01", "O 99 (In2Ga) 3.41 0.07 0.09", "O 122 (GaZn2) 3.67 0.13 0.13", "O 136 (In2Zn2) 3.85 -0.05 -0.05", "O 144 (InGaZn2) 3.91 0.10 0.05", "O 85 (In2Ga) 3.92 -0.22 0.02", "O 110 (In2Zn2) 3.94 0.14 0.07"]}, "initial-state_shifts_in_r²SCAN_of_the_cell's_95_O_other_than_a_hydroxyl's": {"mean_change_from_the_perfect_film_of_the_12_within_4_Å_eV": 0.05, "greatest_eV": {"here": 1.09, "at_the_same_sites_in_the_perfect_film": 1.08}, "number_over_+0.8_eV": {"here": 2, "at_the_same_sites_in_the_perfect_film": 2}}, "rough_addition_to_the_shifts_beside_the_defect_if_it_were_alone,_with_no_background_or_free_carriers,_as_a_point_charge_in_the_film's_calculated_static_permittivity_eV": 0.18, "mean_seconds_for_one_hole_on_16_vCPUs,_with_the_last_two_starting_from_r²SCAN's_orbitals": {"the start in PBEsol": 217, "r²SCAN": 370, "LAK": 469, "HSE06": 2134}, "run_times": ["r²SCAN ground state, with core levels and field gradients, in VASP, 2 runs (168 to 169 atoms): 593 to 681 s each on 16 vCPUs (AMD EPYC, Intel Xeon).", "single points with a core hole in r²SCAN, then LAK, then HSE06, in VASP, 2 runs (169 atoms): 2,171 to 4,215 s each on 16 vCPUs (AMD EPYC, Intel Xeon).", "LAK ground state, with core levels and field gradients, in VASP (169 atoms): 1,265 s on 16 vCPUs (AMD EPYC).", "HSE06 ground state, with core levels and field gradients, in VASP (169 atoms): 3,421 s on 16 vCPUs (Intel Xeon)."]}